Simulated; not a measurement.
{"formula": "SrAl2(PO4)2F2", "space_group": "P2_12_12_1", "property": "band gap under pressure", "method": {"name": "r²SCAN, from cells of slightly less and more volume with the shape and atoms relaxed, at 0 K", "program": "dft", "known_error": "In our tests of r²SCAN on nine mostly stiff crystals without moments, the gap's dE/d ln V was on average 1.0 eV from the measured one and its dE/dP 7 meV per GPa, though a soft crystal's error per GPa can be many times that."}, "notes": ["The remaining notes are on the crystal's structure and ground state.", "The gap in r²SCAN is typically 20 to 30% too narrow, by our tests."], "structure": {"cell": {"a": 4.668, "b": 12.029, "c": 12.206}, "sites": [["Sr", "4a", 0.2473, 0.0042, 0.2633], ["Al", "4a", 0.0054, 0.1439, 0.5021], ["Al", "4a", 0.2475, 0.2499, 0.1067], ["P", "4a", 0.0278, 0.5345, 0.4993], ["P", "4a", 0.2459, 0.2599, 0.7165], ["O", "4a", 0.0118, 0.8058, 0.7188], ["O", "4a", 0.0324, 0.7936, 0.2933], ["O", "4a", 0.092, 0.1055, 0.0948], ["O", "4a", 0.0983, 0.6045, 0.6026], ["O", "4a", 0.1305, 0.6424, 0.1494], ["O", "4a", 0.1506, 0.1618, 0.644], ["O", "4a", 0.2003, 0.9518, 0.9593], ["O", "4a", 0.214, 0.5262, 0.9528], ["F", "4a", 0.0165, 0.2919, 0.9937], ["F", "4a", 0.2145, 0.2632, 0.4614]], "relaxed_in": "r²SCAN", "starting_structure": "a measured one from the Crystallography Open Database"}, "values": {"gap_slope_with_pressure_meV_per_GPa": 52.5, "gap_slope_with_log_volume_eV": -6.07, "least_direct_gap_slope_with_log_volume_eV": -6.19, "hydrostatic_bulk_modulus_GPa": 116}, "ground_state": {"method": "r²SCAN", "program": "dft", "energy_above_hull_meV_per_atom": 0, "band_gap_eV": 6.32, "magnetic_order": "none"}, "notes_on_the_results": {"notes": ["With 2% less and more volume (steps of 0.02 in ln V), and the shape and atoms relaxed, the pressure changes by +2.39 and −2.24 GPa, which is a bulk modulus of 116 GPa. Each 1% of volume changes a by 0.34%, b by 0.31% and c by 0.35%.", "The r²SCAN gap changes by +121 meV when squeezed and by −122 meV when stretched, so dE/d ln V is −6.07 eV and dE/dP is 52.5 meV per GPa.", "The least direct gap changes by +121 meV when squeezed and by −127 meV when stretched, so its dE/d ln V is −6.19 eV and its dE/dP is 53.5 meV per GPa."]}, "run_times": {"this_property": ["r²SCAN relaxation in a fixed cell, 6 runs (60 atoms, 72 k-points): from 65 s (3 steps) to 1.8 min (5 steps) on 16 vCPUs, summing to 8.9 min.", "r²SCAN single point with band energies, 3 runs (60 atoms): from 23 s (16 k-points, bands at 15 k-points) to 37 s (12 k-points, bands at 31 k-points) on 16 vCPUs (AMD EPYC), summing to 85 s.", "Together these used 2.8 vCPU-hours."]}}